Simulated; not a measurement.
{"formula": "V4WFe5", "space_group": "P4/mmm", "property": "magnetocrystalline anisotropy and orbital moments", "method": {"name": "r²SCAN with spin–orbit coupling, in the projected form, by second variation, summed by tetrahedra", "program": "dft", "known_error": "On 20 ferromagnetic metals in our tests, given their measured structures and orders, it had the measured easy direction for 16 and the anisotropy constant within a factor of two for 10, but another order can reverse its sign. r²SCAN has no unique form for spins that can tilt. On 60 random magnets with small cells, in the DFT code but with smearing, older PAW data and coarser k-meshes, the spin–orbit part in its multicollinear form, which we trust less, differed from the projected form's by a median of 21%, and had the other sign for 6. In the projected form, second variation came within 10% of self-consistent runs for 56 of the 58 of those that had both."}, "notes": ["The anisotropy field is 2K/M, the magnetic hardness is √(K/μ₀M²), and the bound on the energy product is for a coercivity as large as that field.", "With so heavy an element, second variation can be a third off a self-consistent result.", "The anisotropy is for 0 K, and includes the dipolar energy. We haven't tested the orbital moments against measurements.", "The remaining notes are on the crystal's structure and ground state.", "r²SCAN puts the magnetic metals Cr, Fe and Co too low in energy beside many of their compounds, so one that has been made can seem unstable, most of all where that element is among its competing phases.", "r²SCAN can give a metal moments that are too large, or that the real one lacks, and can choose the wrong order."], "values": {"anisotropy_constant_MJ_per_m3": 0.61, "anisotropy_energy_meV_per_magnetic_atom": 0.055, "easy_axis": "c", "direction_is_clear_of_the_k_point_error": true, "anisotropy_field_T": 3.1, "magnetic_hardness_parameter": 1.76, "bound_on_the_energy_product_kJ_per_m3": 50, "spin_magnetisation_T": 0.5, "orbital_moments_μB": {"spins along c": {"V1": -0.018, "V2": -0.026, "W": 0.07, "Fe1": 0.044, "Fe2": 0.084, "Fe3": 0.046}, "spins along a": {"V1": -0.033, "V2": -0.024, "W": 0.076, "Fe1": 0.046, "Fe2": 0.084, "Fe3": 0.047}}}, "structure": {"cell": {"a": 2.948, "c": 14.799}, "sites": [["V", "2g", 0, 0, 0.2027], ["V", "2g", 0, 0, 0.4009], ["W", "1a", 0, 0, 0], ["Fe", "1d", 0.5, 0.5, 0.5], ["Fe", "2h", 0.5, 0.5, 0.1077], ["Fe", "2h", 0.5, 0.5, 0.3017]], "relaxed_in": "r²SCAN", "starting_structure": "a calculated one from the Alexandria database"}, "ground_state": {"method": "r²SCAN", "program": "dft", "energy_above_hull_meV_per_atom": 120, "magnetic_order": "ferrimagnetic"}, "notes_on_the_results": {"notes": ["In the calculated order, spins are opposed in all of the Fe2–V1 pairs at 2.51 Å and in all of the Fe1–V2 pairs at 2.55 Å. An element's sites are numbered as they come in the structure. The real crystal's pattern can be another.", "Spin–orbit coupling is added to the collinear state by second variation. In r²SCAN the spin moments within atomic spheres are V1 −1.23, V2 −1.37, W −0.05, Fe1 2.48, Fe2 2.44, Fe3 2.47 μB. The magnetic atoms are taken to be those of V1, V2, Fe1, Fe2 and Fe3.", "The easy axis is c. Spins at right angles to it, along a, cost 0.055 meV per magnetic atom more, so K = 0.61 MJ/m³, to within about 0.05 from the k-points and how they are summed. Within the plane, a is easier than [110] by 0.007 meV per magnetic atom.", "In meV per magnetic atom, the energy along a less that along c is made of +0.052 from spin–orbit coupling in second variation with smearing, +0.004 from removing the smearing and −0.001 from the dipolar fields between the atoms (without a sample's shape). Half the change in each element's spin–orbit energy is V +0.011, W +0.038, Fe +0.005. That splits what two elements cause together equally between them, and would add up to the first part if second order were exact.", "Orbital moments are means over a site's atoms, projected on orthogonalised (Löwdin) atomic orbitals, in second variation, and positive where parallel to the atom's spin.", "The dipolar part is summed over the spin density of the run without spin–orbit coupling. It leaves out each atom's field on itself, taking an atom to be all the points that lie nearest to it.", "In its projected form, r²SCAN sees the spin density only along the direction that is being tested, so a tilt of the spins away from that direction has no exchange field.", "The finest k-mesh has 13,689 points. The directions' energies are summed on it by tetrahedra, which have no smearing but converge more slowly with the k-mesh. The density, the spin and orbital moments and the elements' shares have a Gaussian smearing of 0.1 eV. The PAW data and the cutoff, of 561 eV, are the defaults of the DFT code."]}, "run_times": {"this_property": ["r²SCAN single point (10 atoms, 507 k-points, spin-polarised): 36 s on 4 vCPUs (Intel Xeon).", "NumPy and SciPy, dipolar sum over the spin density: 7 s on 4 vCPUs (Intel Xeon).", "r²SCAN single point with force-theorem magnetic anisotropy, continued from the converged state, 2 runs (10 atoms, 507 k-points, spin-polarised): 6.3 min (4,056-point k-mesh for the non-self-consistent bands) and 13 min (13,689-point k-mesh for the non-self-consistent bands) on 4 vCPUs (Intel Xeon).", "Together these used 82 vCPU-minutes."]}}